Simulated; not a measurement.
{"formula": "YbAgSi", "space_group": "P-62m", "property": "relaxed structure and formation energy", "method": {"name": "r²SCAN", "program": "our DFT code", "known_error": "On alloys and other crystals with few anions or none in our tests, it missed measured formation enthalpies by 0.05 eV per atom and volumes by 1.5% on average."}, "notes": ["A learned potential took the relaxation's first steps, and DFT finished it. No distortion of lower symmetry was looked for, except any that an order of spins or orbitals brings, so the crystal may be unstable against one.", "The values with spin–orbit coupling rest on a further run, with no atom moved and the spins started along c. All the others leave it out. In our tests on six compounds, our DFT code and VASP differed by 0.01 eV per atom on average in the coupling's effect on the formation energy.", "The hull is built from a list of measured and predicted phases of these elements, in the same method. Most of those were relaxed by a learned potential and then loosely by DFT, which in a few left the potential's cell as it was.", "In our tests the cohesive energies of 22 transition metals missed by 0.4 eV per atom on average, and a compound carries its elements' errors in proportion.", "The states at the Fermi level are averaged over about 0.1 eV.", "A label such as Si1 counts that element's sites, in the structure's order.", "The formation energy is relative to fcc Yb, fcc Ag and diamond Si.", "A real form can lie above another if it is made at high pressure or temperature. DFT can also misrank two forms, as r²SCAN puts rutile above anatase, and hcp Co above bcc.", "r²SCAN binds trivalent Yb too weakly, by about 0.6 eV for each Yb atom beyond its usual error, and divalent YbCl₂ by 0.4, in our tests against measurement. It also puts Yb's filled 4f levels too high, which narrows the gap of a compound of divalent Yb or closes it."], "caution": "Some of these results are doubtful; see the notes after them.", "structure": {"cell": {"a": 6.981, "c": 4.219}, "sites": [["Yb", "3f", 0.4232, 0, 0], ["Ag", "3g", 0.7538, 0, 0.5], ["Si", "1a", 0, 0, 0], ["Si", "2d", "1/3", "2/3", 0.5]], "relaxed_in": "r²SCAN", "before_relaxation": {"source": "a measured one from the Crystallography Open Database", "space_group": "P-62m", "cell": {"a": 6.932, "c": 4.118}, "sites": [["Yb", "3f", 0.413, 0, 0], ["Ag", "3g", 0.75, 0, 0.5], ["Si", "1a", 0, 0, 0], ["Si", "2d", "1/3", "2/3", 0.5]]}}, "values": {"formation_energy_eV_per_atom": -0.478, "energy_above_hull_meV_per_atom": 19, "cohesive_energy_eV_per_atom": 3.67, "band_gap_eV": 0.0, "states_at_fermi_level_per_eV_per_atom": 1.74, "unenhanced_sommerfeld_coefficient_mJ_per_K2_per_mol_of_atoms": 4.11, "density_g_per_cm3": 8.65, "volume_Å3_per_atom": 19.78, "magnetic_order": "ferromagnetic", "kind_of_order_is_decided_in_this_method": false, "net_moment_μB_per_formula_unit": 0.46, "formation_energy_with_spin_orbit_eV_per_atom": -0.506, "band_gap_with_spin_orbit_eV": 0.0, "states_at_fermi_level_with_spin_orbit_per_eV_per_atom": 2.17, "dimensions_of_bonding": 3, "is_polar": false, "nearest_neighbours_Å": {"Ag–Si": 2.68, "Yb–Si": 2.95}, "neighbours": {"Yb": "5 Si (1 at 2.95 and 4 at 2.97 Å), 6 Ag (2 at 3.13 and 4 at 3.32 Å) and 4 Yb at 3.61 Å", "Ag": "4 Si (2 at 2.68 and 2 at 2.72 Å), 2 Ag at 2.98 Å and 6 Yb (2 at 3.13 and 4 at 3.32 Å)", "Si1": "6 Ag at 2.72 Å and 3 Yb at 2.95 Å", "Si2": "3 Ag at 2.68 Å and 6 Yb at 2.97 Å"}, "lowest_mixture_of_other_formulas": [{"formula": "Yb2AgSi3", "space_group": "Fmmm", "share_of_atoms": 0.444, "formation_energy_eV_per_atom": -0.579, "structure_is_by_analogy": true}, {"formula": "Yb2Ag7", "space_group": "Cmcm", "share_of_atoms": 0.333, "formation_energy_eV_per_atom": -0.233, "structure_is_from": "the Materials Project"}, {"formula": "YbSi", "space_group": "Cmcm", "share_of_atoms": 0.222, "formation_energy_eV_per_atom": -0.732, "structure_is_from": "the Materials Project"}], "energy_above_that_mixture_meV_per_atom": 19}, "measured": ["Measured at an unlisted temperature: a = 6.932 Å and c = 4.118 Å (Iandelli, Journal of the Less Common Metals, 1985; COD 1509543). The relaxed volume is 3.9% larger. In the measured cell, the relaxed fractional coordinates put every atom within 0.08 Å of its measured place.", "Measured: volume 19.04 Å³/atom (diffraction)."], "notes_on_the_results": {"notes": ["Another structure of this formula, one built by analogy with a form of YbAgSn, in space group P-6m2, lies 16 meV per atom below the crystal. That structure has a formation energy of −0.494 eV per atom and 20.2 Å³ per atom, and is listed with 9 atoms in its primitive cell. On its own mesh of k-points, that structure's gap is zero in r²SCAN.", "The relaxed crystal is itself among the listed phases, one from the Materials Project, and the Materials Project or the COD lists a sample in its space group.", "The magnetic order is undecided, since the lowest states are too close to rank with confidence. DFT often gives a metal weak moments that the real one lacks, so this one's may not be real.", "Spin–orbit coupling's change in the states at the Fermi level is so large that it may come from a sharp peak in the density of states, and is then unreliable.", "Spin–orbit coupling takes its largest spin moment from 0.40 to 0.25 μB."]}, "run_times": {"relaxation_and_ground_state": ["Our DFT code, r²SCAN single point, 10 runs: from 19 s (9 atoms, 225 k-points, light settings) to 6.5 min (9 atoms, 225 k-points, spin-polarised, light settings) on 4 vCPUs (AMD EPYC), summing to 25 min.", "Our DFT code, r²SCAN single point, 5 runs (spin-polarised): from 1.9 min (18 atoms, 180 k-points, light settings) to 28 min (18 atoms, 288 k-points) on 16 vCPUs (AMD EPYC), summing to 52 min.", "Our DFT code, r²SCAN relaxation, 2 runs (9 atoms, spin-polarised): 2.2 min (243 k-points, 6 steps) and 12 min (576 k-points, 4 steps) on 16 vCPUs (AMD EPYC).", "Our DFT code, r²SCAN relaxation (18 atoms, 288 k-points, spin-polarised, 3 steps): 35 min on 32 vCPUs (AMD EPYC).", "Our DFT code, r²SCAN relaxation, with its SCF unconverged, 2 runs (spin-polarised): 3.7 min (9 atoms, 576 k-points) and 14 min (18 atoms, 288 k-points) on 16 vCPUs (AMD EPYC).", "Our DFT code, r²SCAN single point with band energies (9 atoms, 576 k-points, bands at 134 k-points, spin-polarised): 88 s on 16 vCPUs (AMD EPYC).", "Our DFT code, r²SCAN single point with density of states (9 atoms, 175 k-points, 1,400-point k-mesh for the density of states, spin-polarised): 36 s on 16 vCPUs (AMD EPYC).", "Our DFT code, r²SCAN+SOC single point with density of states (9 atoms, 175 k-points, 1,400-point k-mesh for the density of states): 3.4 min on 16 vCPUs (AMD EPYC).", "Together these used 45 vCPU-hours."]}}